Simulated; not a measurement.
{"material": "amorphous SiO₂/largely crystalline HfO₂ with an oxide layer of 50% Nb and 50% P", "family": "dipole layers between amorphous silica and largely crystalline hafnia", "design": {"dopant": "P", "codopant": "Nb", "share": 50}, "added_cations_1e14_per_cm2": {"Nb": 3.63, "P": 3.63}, "method": "Learned potentials made this structure. NEP89 quenched the two films, and PET-MAD relaxed them, and then, with every mass set to 25 u, melted the middle of the stack at 5000 K, held it at 3200 K for 4.5 ps, cooled it to 1400 K in 9 ps and then to 100 K, and relaxed it. r²SCAN at 500 eV (PAW, Γ point, dipole correction) then relaxed it for up to 12 steps, towards 0.12 eV/Å. Atoms tagged 0 stayed where the potentials put them, and those tagged 2 moved as one body. The undoped stacks' and crystalline oxides' values were calculated beforehand in the DFT code, with the same PAW files. A threshold shift is the vacuum step of a blank, which is the same stack with a layer of HfO₂, less this stack's. In trials with P alone, no chain of bonds joined the silica to the hafnia in 3 of 16 cells. The shift of such a cell is that of two separate faces with the oxide between them, and not of a bonded gate stack.", "check_against_measurements": "This method missed its check: for six elements, differences between mean shifts were 0.32 V off, where 0.25 was allowed and predicting no change gives 0.44. That supports a large change's direction, and not its size. The other quantities are unchecked. No measured shift was compared for Nb. No measured shift was compared for P.", "limits": "There is no silicon channel, gate metal or fixed charge, and the layer was put at the interface by hand. The potentials have no explicit long-range electrostatics. PET-MAD's energies favour large dipoles more than r²SCAN's do, so it probably exaggerates differences between layers. The slab's free faces can set its gap. The melt's height is fixed by an assumed volume for each oxide, which the added thickness mostly repeats.", "note": "This is one small glass. Its step scatters from glass to glass by 0.6 to 1.2 V, depending on the layer, so only the mean of many is a prediction. A state's shares are as the DFT code divides it among the atoms, and another division would give other shares.", "zero_of_the_shifts": "The blank only adds HfO₂ to HfO₂, which should shift nothing, yet its vacuum step lies 0.26 ± 0.05 V from that of the stack with no layer, for an unknown cause. So the zero of these shifts is unsure by about that much, and those from the blank were mostly more negative than the measured ones.", "threshold_shift_of_all_cells_V": {"mean": -0.368, "standard_error": 0.099, "cells": 125, "mean_from_the_stack_with_no_layer": -0.098}, "r2SCAN": {"vacuum_step_hafnia_less_silica_eV": -0.597, "slab_gap_eV": 3.631, "highest_filled_state_shares": {"Si": 0.0, "O": 0.95, "Hf": 0.04, "Nb": 0.01, "P": 0.0}, "lowest_empty_state_shares": {"Si": 0.0, "O": 0.32, "Hf": 0.06, "Nb": 0.6, "P": 0.01}, "threshold_shift_V": -0.796, "largest_force_left_eV_per_angstrom": 0.068, "dopants": {"Nb": {"effective_coordination_number": 4.28, "oxygen_bond_angstrom": 1.891, "share_of_its_oxygens_on_Si": 0.18, "share_of_its_oxygens_on_Hf": 0.59}, "P": {"effective_coordination_number": 3.93, "oxygen_bond_angstrom": 1.531, "share_of_its_oxygens_on_Si": 0.31, "share_of_its_oxygens_on_Hf": 0.44}}, "Si_O_Si_bridges": 44, "oxygens_on_one_Si": 8, "O_O_bonds": 0}, "structure_from_the_learned_potentials": {"cell_angstrom": [10.5, 10.5, 30.0], "elements": "Si O O O O O O O O O Si Si O Si O O O O O Si O O Si Si Si O O Si O O O O O Si Si Si Si O O O Si O Si O O Si O Si O O O O O O O Si Si O O Si O Si Si O O Si O O O O O Si Hf Hf O Hf Hf O O O Hf O Hf O O O O O O O O O O O Hf Hf O O O O O O O O O O O Hf O O O Hf O Hf Hf O Hf O O Hf O Hf Hf O O Hf O O Hf O O Hf Hf O Hf O O O Hf O Hf O O Hf O O O O O Nb P O O O Nb O O O O O P O P O O O O Nb P Nb O O", "tags": "0100100000001111101000011001101000111101010101101010101100100110000111101112121222122222222111221122211212211212121112121222111221112121111212211111111111111111111111111111", "positions_angstrom": [[1.001, 0.464, 6.306], [0.963, 9.291, 10.061], [0.733, 9.462, 5.679], [10.414, 1.648, 5.964], [2.962, 8.91, 11.947], [9.079, 9.995, 8.643], [3.467, 5.588, 7.518], [7.79, 6.24, 5.318], [2.524, 7.428, 5.693], [0.857, 7.606, 7.631], [3.625, 1.691, 6.77], [9.263, 5.832, 5.9], [9.145, 0.972, 13.197], [4.463, 9.424, 11.82], [8.933, 9.284, 14.816], [8.685, 0.837, 16.077], [7.756, 6.711, 11.523], [1.061, 4.887, 7.867], [0.751, 10.15, 12.519], [0.24, 6.236, 8.261], [2.949, 3.075, 7.256], [9.174, 3.035, 7.997], [0.988, 7.881, 6.028], [8.487, 5.253, 11.387], [3.289, 4.195, 11.188], [4.939, 6.402, 5.37], [7.831, 2.153, 5.94], [10.385, 0.958, 12.145], [0.411, 6.395, 9.831], [4.55, 7.909, 7.45], [4.831, 1.887, 10.14], [6.599, 3.22, 7.997], [0.977, 0.293, 7.912], [2.572, 4.368, 8.13], [8.461, 0.308, 14.535], [0.063, 10.4, 9.252], [0.827, 6.108, 11.373], [7.473, 9.061, 10.5], [10.41, 6.859, 5.308], [5.58, 8.278, 12.119], [3.802, 6.824, 6.485], [7.283, 2.643, 10.317], [9.294, 2.764, 6.374], [8.346, 4.746, 9.828], [5.089, 1.95, 6.102], [6.649, 7.751, 11.006], [2.843, 3.946, 9.653], [7.906, 3.385, 8.975], [3.012, 2.996, 12.275], [3.947, 0.714, 8.003], [6.081, 2.131, 12.497], [9.305, 6.053, 7.525], [10.171, 0.95, 10.501], [6.349, 5.993, 7.48], [2.319, 5.459, 11.573], [5.823, 2.794, 11.024], [7.565, 9.588, 8.974], [6.233, 4.165, 5.543], [0.816, 7.548, 12.085], [6.339, 5.727, 5.873], [6.504, 0.295, 8.748], [4.97, 0.561, 9.238], [1.379, 8.978, 11.618], [2.498, 0.951, 5.858], [7.126, 8.416, 7.955], [6.422, 2.822, 6.41], [9.533, 4.225, 5.648], [10.045, 5.258, 11.873], [5.767, 7.139, 9.78], [4.957, 4.194, 11.182], [4.603, 9.87, 10.269], [5.906, 7.376, 8.185], [1.782, 3.252, 20.485], [6.572, 0.197, 18.102], [4.91, 9.1, 18.362], [8.719, 7.02, 24.263], [5.062, 5.42, 20.26], [1.715, 8.274, 22.679], [5.613, 3.484, 19.837], [1.718, 0.3, 22.874], [3.468, 9.686, 23.162], [5.218, 8.274, 22.681], [4.976, 2.004, 20.786], [10.471, 5.87, 24.687], [3.468, 3.063, 24.634], [8.718, 5.548, 22.877], [10.468, 8.31, 24.636], [5.216, 3.024, 22.677], [6.964, 3.062, 24.633], [6.967, 8.312, 24.638], [3.469, 0.623, 24.687], [5.569, 7.449, 16.577], [3.06, 1.644, 20.413], [3.416, 8.607, 16.336], [3.468, 4.435, 23.162], [10.468, 9.685, 23.165], [0.162, 4.344, 20.929], [5.699, 0.379, 19.944], [10.469, 3.062, 24.632], [6.967, 0.623, 24.692], [1.718, 3.025, 22.678], [6.986, 8.848, 21.04], [1.315, 6.563, 18.917], [3.469, 5.872, 24.69], [1.977, 4.061, 18.565], [8.717, 8.274, 22.681], [5.22, 0.299, 22.873], [7.142, 6.585, 17.465], [0.577, 9.585, 20.834], [5.217, 5.549, 22.874], [0.596, 1.843, 19.545], [6.968, 9.685, 23.167], [10.356, 10.332, 18.04], [1.72, 7.02, 24.261], [9.703, 1.938, 17.968], [10.25, 7.614, 16.908], [5.036, 8.632, 20.386], [8.717, 0.298, 22.878], [3.453, 4.285, 21.085], [5.219, 1.77, 24.261], [3.745, 7.048, 20.686], [8.718, 1.77, 24.262], [5.218, 7.02, 24.263], [6.966, 5.873, 24.687], [3.333, 9.613, 21.012], [1.782, 0.16, 19.587], [6.139, 7.016, 19.398], [10.469, 0.623, 24.688], [1.719, 1.772, 24.261], [2.122, 8.809, 18.825], [10.159, 6.947, 20.823], [1.598, 7.808, 20.6], [6.967, 4.436, 23.162], [7.8, 8.909, 17.596], [10.469, 4.436, 23.162], [0.577, 1.955, 16.372], [6.969, 5.46, 21.194], [5.58, 9.973, 16.265], [8.067, 7.117, 20.855], [1.721, 5.55, 22.871], [10.248, 5.405, 19.252], [3.464, 8.313, 24.633], [8.717, 3.024, 22.679], [1.733, 7.707, 17.198], [2.682, 0.732, 17.683], [1.589, 4.014, 14.15], [8.555, 6.449, 18.934], [5.019, 1.936, 14.736], [8.074, 1.221, 18.746], [5.598, 3.36, 16.325], [1.889, 2.798, 13.408], [2.34, 5.811, 16.694], [0.7, 2.317, 12.476], [1.073, 9.588, 15.905], [7.307, 4.808, 14.444], [7.449, 3.244, 15.371], [7.941, 6.133, 15.606], [4.681, 0.134, 12.935], [2.344, 1.551, 14.24], [9.593, 3.895, 18.161], [5.638, 1.161, 13.622], [7.757, 4.428, 12.58], [4.845, 8.771, 16.822], [3.696, 3.712, 16.758], [5.529, 4.798, 14.67], [6.353, 4.722, 17.347], [4.037, 5.483, 18.48], [9.464, 9.3, 16.732], [2.993, 4.788, 17.628], [1.866, 0.769, 16.05], [6.876, 0.368, 14.055], [5.816, 1.905, 17.369]]}, "structure_after_r2SCAN": {"cell_angstrom": [10.5, 10.5, 30.0], "elements": "Si O O O O O O O O O Si Si O Si O O O O O Si O O Si Si Si O O Si O O O O O Si Si Si Si O O O Si O Si O O Si O Si O O O O O O O Si Si O O Si O Si Si O O Si O O O O O Si Hf Hf O Hf Hf O O O Hf O Hf O O O O O O O O O O O Hf Hf O O O O O O O O O O O Hf O O O Hf O Hf Hf O Hf O O Hf O Hf Hf O O Hf O O Hf O O Hf Hf O Hf O O O Hf O Hf O O Hf O O O O O Nb P O O O Nb O O O O O P O P O O O O Nb P Nb O O", "tags": "0100100000001111101000011001101000111101010101101010101100100110000111101112121222122222222111221122211212211212121112121222111221112121111212211111111111111111111111111111", "positions_angstrom": [[1.001, 0.464, 6.306], [0.89, 9.232, 10.024], [0.733, 9.462, 5.679], [10.414, 1.648, 5.964], [2.882, 8.784, 11.819], [9.079, 9.995, 8.643], [3.467, 5.588, 7.518], [7.79, 6.24, 5.318], [2.524, 7.428, 5.693], [0.857, 7.606, 7.631], [3.625, 1.691, 6.77], [9.263, 5.832, 5.9], [8.984, 0.872, 12.96], [4.369, 9.325, 11.681], [8.678, 9.077, 14.397], [8.391, 0.592, 15.758], [7.743, 6.697, 11.526], [1.061, 4.887, 7.867], [0.704, 10.148, 12.442], [0.24, 6.236, 8.261], [2.949, 3.075, 7.256], [9.174, 3.035, 7.997], [0.988, 7.881, 6.028], [8.446, 5.233, 11.34], [3.241, 4.186, 11.179], [4.939, 6.402, 5.37], [7.831, 2.153, 5.94], [10.309, 0.934, 12.037], [0.383, 6.39, 9.832], [4.55, 7.909, 7.45], [4.817, 1.848, 10.125], [6.599, 3.22, 7.997], [0.977, 0.293, 7.912], [2.572, 4.368, 8.13], [8.244, 0.116, 14.21], [0.06, 10.38, 9.218], [0.77, 6.078, 11.38], [7.461, 9.05, 10.498], [10.41, 6.859, 5.308], [5.514, 8.242, 12.069], [3.802, 6.824, 6.485], [7.269, 2.63, 10.289], [9.294, 2.764, 6.374], [8.322, 4.767, 9.772], [5.089, 1.95, 6.102], [6.64, 7.736, 11.005], [2.812, 3.942, 9.644], [7.906, 3.385, 8.975], [2.907, 2.944, 12.184], [3.947, 0.714, 8.003], [6.007, 2.12, 12.434], [9.305, 6.053, 7.525], [10.184, 0.97, 10.4], [6.349, 5.993, 7.48], [2.271, 5.449, 11.572], [5.797, 2.802, 10.974], [7.565, 9.588, 8.974], [6.233, 4.165, 5.543], [0.707, 7.52, 12.096], [6.339, 5.727, 5.873], [6.504, 0.295, 8.748], [4.965, 0.531, 9.221], [1.293, 8.924, 11.58], [2.498, 0.951, 5.858], [7.126, 8.416, 7.955], [6.422, 2.822, 6.41], [9.533, 4.225, 5.648], [9.991, 5.21, 11.85], [5.78, 7.106, 9.77], [4.904, 4.184, 11.147], [4.559, 9.767, 10.139], [5.906, 7.376, 8.185], [1.388, 2.988, 20.01], [6.231, -0.07, 17.71], [4.547, 8.836, 17.892], [8.307, 6.752, 23.779], [4.658, 5.14, 19.786], [1.303, 8.006, 22.195], [5.159, 3.2, 19.382], [1.306, 0.032, 22.389], [3.056, 9.418, 22.678], [4.806, 8.006, 22.197], [4.568, 1.708, 20.34], [10.059, 5.602, 24.202], [3.056, 2.795, 24.15], [8.306, 5.28, 22.393], [10.056, 8.042, 24.151], [4.804, 2.756, 22.193], [6.552, 2.794, 24.149], [6.555, 8.045, 24.154], [3.057, 0.355, 24.203], [5.215, 7.239, 16.068], [2.657, 1.374, 20.019], [3.062, 8.406, 15.868], [3.056, 4.167, 22.678], [10.056, 9.417, 22.681], [-0.238, 4.064, 20.452], [5.299, 0.085, 19.511], [10.056, 2.794, 24.148], [6.555, 0.355, 24.208], [1.306, 2.757, 22.193], [6.596, 8.572, 20.564], [0.938, 6.284, 18.456], [3.057, 5.604, 24.206], [1.584, 3.796, 18.086], [8.305, 8.007, 22.197], [4.808, 0.031, 22.389], [6.762, 6.452, 17.095], [0.16, 9.282, 20.384], [4.805, 5.281, 22.39], [0.219, 1.558, 19.114], [6.555, 9.417, 22.683], [10.017, 10.038, 17.644], [1.307, 6.752, 23.777], [9.33, 1.668, 17.559], [9.911, 7.333, 16.494], [4.647, 8.359, 19.923], [8.305, 0.03, 22.394], [3.029, 4.053, 20.609], [4.806, 1.502, 23.777], [3.339, 6.783, 20.231], [8.306, 1.503, 23.778], [4.805, 6.752, 23.779], [6.554, 5.606, 24.203], [2.917, 9.338, 20.539], [1.395, -0.136, 19.201], [5.721, 6.769, 18.952], [10.056, 0.355, 24.204], [1.307, 1.504, 23.776], [1.747, 8.53, 18.382], [9.79, 6.639, 20.401], [1.219, 7.502, 20.143], [6.554, 4.168, 22.678], [7.451, 8.634, 17.167], [10.057, 4.168, 22.678], [0.261, 1.666, 15.988], [6.567, 5.177, 20.707], [5.23, 9.766, 15.82], [7.701, 6.833, 20.429], [1.309, 5.282, 22.387], [9.862, 5.139, 18.786], [3.052, 8.046, 24.148], [8.305, 2.756, 22.195], [1.399, 7.45, 16.747], [2.361, 0.467, 17.346], [1.496, 3.955, 14.06], [8.192, 6.221, 18.514], [4.812, 1.755, 14.546], [7.748, 0.888, 18.39], [5.312, 3.168, 16.084], [1.779, 2.744, 13.309], [1.965, 5.554, 16.223], [0.556, 2.316, 12.399], [0.736, 9.32, 15.518], [7.104, 4.558, 14.237], [7.221, 3.021, 15.219], [7.672, 5.944, 15.326], [4.482, 0.132, 12.666], [2.207, 1.456, 14.058], [9.201, 3.613, 17.723], [5.469, 1.058, 13.42], [7.646, 4.304, 12.384], [4.496, 8.552, 16.349], [3.37, 3.461, 16.364], [5.315, 4.547, 14.378], [5.998, 4.554, 17.094], [3.612, 5.283, 18.031], [9.156, 9.02, 16.334], [2.607, 4.541, 17.173], [1.573, 0.493, 15.718], [6.67, 0.174, 13.742], [5.503, 1.682, 17.09]]}, "run_times": ["melt and quench of 2 cells with the learned potential PET-MAD, 64 runs (172 atoms): 2,159 to 6,848 s each on 4 vCPUs (AMD EPYC, Intel Xeon).", "r²SCAN relaxation, 127 runs (172 atoms): 137 to 785 s each on 16 vCPUs (AMD EPYC, Intel Xeon).", "HSE06 single point, 4 runs (172 atoms): 536 to 922 s each on 16 vCPUs (AMD EPYC, Intel Xeon)."]}